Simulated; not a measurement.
{"formula": "ZrP2S6", "space_group": "P4_2/m", "property": "refractive index and optical absorption", "method": {"name": "r²SCAN by independent particles, moved to HSE06's gap, without excitons, local fields, phonons or spin–orbit coupling", "program": "dft", "known_error": "In our tests on 54 crystals with direct gaps over 1.2 eV, it missed the refractive index measured below the gap by 3% on average, while Abbe numbers were about a quarter too high, and absorption near the edge was often only half the measured."}, "notes": ["The onsets share the error of HSE06's gap. In our tests on 150 semiconductors to which it gave 1 to 4 eV, HSE06 missed the measured gap by 0.3 eV on average, and was up to about 1 eV too narrow in ionic ones.", "Coordinates of k are in the reciprocal axes of the conventional cell.", "The remaining notes are on the crystal's structure and ground state.", "The gap in r²SCAN is typically 20 to 30% too narrow, by our tests."], "caution": "Some of these results are doubtful; see the notes after them.", "structure": {"cell": {"a": 6.799, "c": 9.548}, "sites": [["Zr", "2e", 0, 0, 0.25], ["P", "4j", 0.0554, 0.3431, 0], ["S", "4j", 0.1807, 0.8405, 0], ["S", "8k", 0.2071, 0.3067, 0.1791]], "relaxed_in": "r²SCAN", "starting_structure": "a calculated one from the Materials Project"}, "values": {"refractive_index_at_long_wavelengths": 2.44, "electronic_permittivity": 5.98, "refractive_index_at_589_nm": 2.64, "refractive_index_at_589_nm_by_polarisation": {"across c": 2.56, "along c": 2.8}, "birefringence_at_long_wavelengths": 0.21, "birefringence_at_589_nm": 0.243, "abbe_number": null, "onset_of_direct_absorption_at_1_per_μm_eV": 2.85, "onset_above_band_gap_eV": 0.35, "onset_of_direct_absorption_at_10_per_μm_eV": 2.98, "direct_absorption_at_589_nm_per_μm": 0, "efficiency_of_an_ideal_solar_cell_0.5_μm_thick_by_direct_absorption_percent": 5.5}, "ground_state": {"method": "r²SCAN", "program": "dft", "energy_above_hull_meV_per_atom": 0, "magnetic_order": "none"}, "notes_on_the_results": {"notes": ["Every transition is moved up by 0.60 eV, which makes the least direct gap 2.83 eV, as in HSE06. The band gap in HSE06 is 2.50 eV, and without phonons nothing is absorbed between the two.", "The transition across r²SCAN's least direct gap, at a point near k = (0.33, 0, 0), is weak: its Kane energy 2|p|²/m is 0.25 eV, as a mean over polarisations (0.00 across c and 0.75 along c). The first transition at that point whose mean Kane energy is 1 eV or more lies 0.32 eV higher.", "The polarisations' onsets lie close together: their spread, from where one reaches 1 per μm to where all do, is 0.04 eV.", "Up to 10 eV, the mean ε₂, smoothed, has peaks of 4.9 at 3.8 eV, 8.4 at 5.7 eV and 7.1 at 7.0 eV.", "The mean index rises by 0.2153 from 656 to 486 nm, for an Abbe number of 7.6, which doesn't count, since the crystal absorbs at or near those wavelengths.", "Sunlight (AM1.5G) offers 6.1 mA/cm² above the band gap of 2.50 eV, of which a film 500 nm thick on a mirror, with no reflection at its front, absorbs 2.7. With only the radiative loss of a perfect absorber with that gap, a film's efficiency would be 5.5%. That counts only direct absorption. With so indirect a gap a real film also absorbs with a phonon's help, as silicon does, and could be far more efficient."]}, "run_times": {"this_property": ["HSE06 single point with band energies (18 atoms, 32 k-points, bands at 2 k-points): 2.1 min on 16 vCPUs (AMD EPYC).", "r²SCAN single point with independent-particle optics, 2 runs (18 atoms, 36 k-points): 31 s (1 k-point for the optics, 42 empty bands) and 9.1 min (91 empty bands) on 4 vCPUs (AMD EPYC).", "Together these used 72 vCPU-minutes."]}}